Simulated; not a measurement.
{"material": "Pm-3n W(110) on P4₂/mnm TaO₂(100)", "family": "joints between two conductors", "design": {"substrate": "TaO2", "film": "W Pm-3n", "fit": 1}, "method": "One abrupt interface between two stoichiometric slabs in vacuum, at 0 K, with the film strained to the substrate. Indices are on the axes of each space group's standard setting. Each crystal was relaxed beforehand in r²SCAN+rVV10 in VASP. The learned potential PET-MAD ranked its faces and endings, and with D3 chose the arrangement, and but for magnetic metals and some other magnets set the film's thinning and inner displacements and each slab's far face, which DFT holds as they are. r²SCAN+rVV10 in our DFT code (PAW, 480 eV, dipole correction) relaxed up to 6 Å on each side of the interface, and the same atoms of each slab alone, for up to three pairs of endings. The values are those of the pair with the highest work of separation less the cost of its two cuts, which is the potential's less what the bare slabs gain in DFT.", "check_against_measurements": {"summary": "The works were compared with published values for 30 pairs. The 6 pairs of solid elements, whose values rest on estimated surface energies, were 0.27 J/m² off (root mean square), but the 24 of a metal on a carbide, nitride or boride, mostly measured as liquid drops and then raised by 28% (the median by which the solid metals' calculated surface energies exceed their liquids' measured surface tensions), were 1.3 J/m² too high on average, and their differences hardly beat predicting none (1.15 against 1.26 J/m²). The work functions of 41 faces, nearly all of elements, were 0.31 eV off, and 0.11 eV too low on average. Works between other compounds, and the distance, are unchecked. About a fifth of the library was added after this comparison: most of its magnets, ordered alloys and semimetals, every crystal of over 24 atoms, and those with Pr, Nd or a noble gas.", "properties": {"work of separation": {"bar": "missed, with an error in a change of 1.18 J/m², against a bar of 0.45 and 1.44 for predicting no change", "least_change_taken_as_resolved": "1.45 J/m²"}, "contact potential": {"bar": "missed, with an error in a change of 0.41 eV, against a bar of 0.30 and 0.82 for predicting no change", "least_change_taken_as_resolved": "0.45 eV"}}}, "warnings": ["Nothing tests how far the two crystals would react in time, or whether this interface could be grown. Other faces, endings or oxygen contents can give very different values."], "caution": "Some of these results are doubtful; see the notes after them.", "substrate": {"formula": "TaO2", "space_group": "P4_2/mnm", "lattice_lengths_A": [4.948, 4.948, 2.853], "face": "(100)", "cells_in_the_ending": 1, "outer_planes_before_relaxing": "O, Ta at 1.1 Å, O at 2.1 Å, O at 2.5 Å", "on_the_relaxed_bare_face": "each element's outermost atom lies at a depth of 0.0 Å for O and 1.4 Å for Ta", "bare_work_function_eV": 4.44}, "film": {"formula": "W", "space_group": "Pm-3n", "lattice_lengths_A": [5.037, 5.037, 5.037], "face": "(110)", "cells_in_the_ending": 1, "outer_planes_before_relaxing": "W, W₂ at 0.9 Å, W₂ at 1.8 Å, W₂ at 2.7 Å (the cut goes through a plane of W₂, and leaves it partly filled, with W)", "note": "The lattice lengths are the unstrained crystal's, and the bare levels the strained film's.", "bare_work_function_eV": 4.13}, "fit": "2 cells of W(110) on 5 of TaO₂(100), with [001] along [010], in 70.6 Å² and 139 atoms; the film is strained by +0.1% and −1.8% in the plane and +0.7% along its normal", "values": {"work_of_separation_J_per_m2": 2.82, "shortest_distance_across_A": 1.99, "contact_potential_eV": -0.31}, "standard_errors": {}, "definitions": {"work_of_separation_J_per_m2": "The energy to part the interface into two relaxed slabs, with the film still strained.", "shortest_distance_across_A": "The shortest distance between an atom of the substrate and one of the film.", "contact_potential_eV": "The film's work function less the substrate's, on the bare faces that join."}, "search": ["the learned potential PET-MAD, with D3's dispersion, relaxed 32 placings of 2 pairs of endings, and has a work of separation of 2.76 J/m² for this one", "TaO₂ ends, before relaxing and in one cell of its face, in O, Ta at 1.1 Å, O at 2.1 Å, O at 2.5 Å", "W ends, before relaxing and in one cell of its face, in W, W₂ at 0.9 Å, W₂ at 1.8 Å, W₂ at 2.7 Å (the cut goes through a plane of W₂, and leaves it partly filled, with W)"], "other_endings": ["in the same DFT with W ending in W₂, W₂ at 0.9 Å, W₂ at 1.8 Å, W₂ at 2.7 Å, which ranks 0.28 J/m² behind: contact potential +0.36 eV and work of separation 2.36 J/m², with a bare work function of 4.80 eV for W and W–O nearest across (its joined cell's furthest atom, of O, moved 1.10 Å; less sure, for the start of a reaction or of mixing)"], "bonding": "shortest distance across 1.99 Å (W–O, the film's atom first); contacts within 1.17 times their covalent radii and 0.7 Å of both atoms' shortest: W–O 14.2 per nm² at 1.99–2.41 Å, W–Ta 12.7 per nm² at 2.58–3.39 Å", "structure": {"cell_A": [[0.0, 4.948, 0.0], [-14.267, 0.0, 0.0], [0.0, 0.0, 40.32]], "symbols": "O Ta O O Ta O O Ta O O Ta O O Ta O O Ta O O Ta O O Ta O O Ta O O Ta O O Ta O O Ta O O Ta O O Ta O O Ta O O Ta O O Ta O O Ta O O Ta O O Ta O O Ta O O Ta O O Ta O O Ta O O Ta O W W W W W W W W W W W W W W W W W W W W W W W W W W W W W W W W W W W W W W W W W W W W W W W W W W W W W W W W W W W W W W W W", "substrate_atoms": 75, "positions_from_the_learned_potential_A": [[-9.98, 0.39, 6.88], [-11.41, 4.9, 8.11], [-9.98, 3.62, 8.81], [-11.42, 1.28, 9.46], [-9.99, 2.45, 10.49], [-11.42, 3.62, 11.46], [-9.99, 1.1, 11.91], [-11.41, 0.0, 12.96], [-10.02, 3.8, 13.84], [-11.42, 1.42, 14.39], [-9.86, 2.49, 15.4], [-11.44, 3.46, 16.13], [-10.02, 1.14, 16.7], [-11.2, 0.03, 17.72], [-9.81, 3.62, 18.06], [-7.13, 0.39, 6.88], [-8.56, 4.9, 8.11], [-7.13, 3.62, 8.81], [-8.56, 1.28, 9.46], [-7.13, 2.45, 10.49], [-8.56, 3.62, 11.46], [-7.14, 1.1, 11.91], [-8.56, 0.0, 12.96], [-7.13, 3.75, 13.74], [-8.53, 1.44, 14.34], [-6.91, 2.55, 15.34], [-8.46, 3.56, 15.95], [-7.16, 1.24, 16.68], [-8.59, 4.84, 19.28], [-7.12, 3.66, 18.52], [-4.28, 0.39, 6.88], [-5.7, 4.9, 8.11], [-4.28, 3.62, 8.81], [-5.71, 1.28, 9.46], [-4.28, 2.45, 10.49], [-5.71, 3.62, 11.46], [-4.28, 1.1, 11.91], [-5.71, 0.0, 12.96], [-4.26, 3.8, 13.94], [-5.59, 1.36, 14.38], [-4.23, 2.53, 15.5], [-5.73, 3.83, 16.21], [-4.29, 1.33, 17.22], [-6.05, 0.23, 17.83], [-4.56, 3.95, 18.44], [-1.42, 0.39, 6.88], [-2.85, 4.9, 8.11], [-1.42, 3.62, 8.81], [-2.86, 1.28, 9.46], [-1.43, 2.45, 10.49], [-2.86, 3.62, 11.46], [-1.43, 1.1, 11.91], [-2.85, 0.0, 12.96], [-1.44, 3.8, 13.99], [-2.85, 1.31, 14.5], [-1.58, 2.46, 15.56], [-2.8, 3.67, 16.52], [-1.38, 1.14, 17.2], [-2.78, 4.94, 18.25], [-1.1, 3.88, 18.92], [-12.84, 0.39, 6.88], [-14.26, 4.9, 8.11], [-12.84, 3.62, 8.81], [-0.0, 1.28, 9.46], [-12.84, 2.45, 10.49], [-0.0, 3.62, 11.46], [-12.84, 1.1, 11.91], [0.0, 0.0, 12.96], [-12.86, 3.79, 13.91], [-0.07, 1.39, 14.47], [-12.91, 2.41, 15.41], [-14.25, 3.36, 16.29], [-12.85, 1.03, 16.93], [-14.15, 0.53, 18.52], [-12.76, 3.92, 18.68], [-0.64, 0.01, 33.44], [-8.22, 2.48, 32.75], [-10.45, 4.95, 32.56], [-12.96, 1.25, 31.72], [-12.97, 3.72, 31.72], [-10.27, 2.49, 31.13], [-8.51, 0.01, 31.01], [-11.17, 0.02, 30.03], [-0.48, 2.49, 30.06], [-12.02, 2.49, 29.18], [-13.86, 0.01, 29.16], [-9.38, 1.25, 28.31], [-9.39, 3.72, 28.31], [-13.83, 2.49, 27.4], [-12.05, 0.02, 27.4], [-0.46, 0.02, 26.5], [-11.16, 2.49, 26.5], [-8.49, 2.49, 25.61], [-10.26, 0.02, 25.61], [-12.99, 1.27, 24.71], [-12.99, 3.74, 24.7], [-10.33, 2.49, 23.9], [-8.43, 0.01, 23.91], [-11.24, 0.03, 23.03], [-0.44, 2.54, 22.84], [-12.08, 2.55, 21.97], [-13.83, 0.14, 21.9], [-9.36, 1.24, 21.54], [-9.37, 3.71, 21.5], [-13.83, 2.65, 20.03], [-11.73, 0.11, 20.3], [-10.52, 2.4, 19.52], [-7.78, 0.01, 33.44], [-1.09, 2.48, 32.75], [-3.31, 4.95, 32.56], [-5.83, 1.25, 31.72], [-5.83, 3.72, 31.72], [-3.14, 2.49, 31.13], [-1.38, 0.01, 31.01], [-4.04, 0.02, 30.03], [-7.62, 2.49, 30.06], [-4.89, 2.49, 29.18], [-6.72, 0.01, 29.16], [-2.25, 1.25, 28.31], [-2.25, 3.72, 28.31], [-6.7, 2.49, 27.4], [-4.92, 0.02, 27.4], [-7.59, 0.02, 26.5], [-4.03, 2.49, 26.5], [-1.35, 2.49, 25.61], [-3.13, 0.02, 25.61], [-5.76, 1.24, 24.71], [-5.76, 3.72, 24.7], [-3.12, 2.48, 23.73], [-1.35, 0.02, 23.74], [-3.98, 4.92, 22.89], [-7.5, 2.47, 23.01], [-4.98, 2.42, 21.86], [-6.7, 4.91, 22.01], [-2.22, 1.29, 21.07], [-2.07, 3.75, 20.87], [-7.11, 2.29, 20.1], [-4.78, 4.85, 20.33], [-4.1, 2.21, 19.33]], "relaxed_positions_A": [[-9.98, 0.39, 6.88], [-11.41, 4.9, 8.11], [-9.98, 3.62, 8.81], [-11.42, 1.28, 9.46], [-9.99, 2.45, 10.49], [-11.42, 3.62, 11.46], [-9.99, 1.1, 11.91], [-11.41, 0.0, 12.96], [-10.02, 3.82, 13.91], [-11.39, 1.39, 14.48], [-9.88, 2.49, 15.44], [-11.46, 3.51, 16.17], [-10.12, 1.5, 17.15], [-11.3, 0.05, 17.67], [-9.68, 3.93, 18.06], [-7.13, 0.39, 6.88], [-8.56, 4.9, 8.11], [-7.13, 3.62, 8.81], [-8.56, 1.28, 9.46], [-7.13, 2.45, 10.49], [-8.56, 3.62, 11.46], [-7.14, 1.1, 11.91], [-8.56, 0.0, 12.96], [-7.13, 3.76, 13.77], [-8.58, 1.4, 14.41], [-6.91, 2.56, 15.37], [-8.47, 3.54, 15.98], [-7.16, 1.19, 16.65], [-8.33, 4.82, 19.21], [-7.0, 3.6, 18.4], [-4.28, 0.39, 6.88], [-5.7, 4.9, 8.11], [-4.28, 3.62, 8.81], [-5.71, 1.28, 9.46], [-4.28, 2.45, 10.49], [-5.71, 3.62, 11.46], [-4.28, 1.1, 11.91], [-5.71, 0.0, 12.96], [-4.25, 3.84, 13.95], [-5.59, 1.39, 14.37], [-4.21, 2.52, 15.48], [-5.69, 3.81, 16.19], [-4.22, 1.34, 17.2], [-5.95, 0.27, 17.77], [-4.5, 3.95, 18.39], [-1.42, 0.39, 6.88], [-2.85, 4.9, 8.11], [-1.42, 3.62, 8.81], [-2.86, 1.28, 9.46], [-1.43, 2.45, 10.49], [-2.86, 3.62, 11.46], [-1.43, 1.1, 11.91], [-2.85, 0.0, 12.96], [-1.44, 3.83, 13.99], [-2.84, 1.32, 14.47], [-1.58, 2.46, 15.55], [-2.8, 3.68, 16.51], [-1.38, 1.15, 17.15], [-2.73, 4.96, 18.25], [-1.12, 3.8, 18.89], [-12.84, 0.39, 6.88], [-14.26, 4.9, 8.11], [-12.84, 3.62, 8.81], [-0.0, 1.28, 9.46], [-12.84, 2.45, 10.49], [-0.0, 3.62, 11.46], [-12.84, 1.1, 11.91], [0.0, 0.0, 12.96], [-12.85, 3.8, 13.91], [-0.06, 1.41, 14.45], [-12.94, 2.45, 15.42], [-14.27, 3.43, 16.28], [-12.91, 1.05, 16.89], [-14.18, 0.48, 18.51], [-12.84, 3.84, 18.57], [-0.61, -0.0, 33.37], [-8.19, 2.47, 32.68], [-10.41, 4.94, 32.49], [-12.93, 1.24, 31.65], [-12.93, 3.71, 31.65], [-10.24, 2.48, 31.06], [-8.48, 0.0, 30.93], [-11.14, 0.01, 29.96], [-0.45, 2.48, 29.99], [-11.99, 2.48, 29.11], [-13.82, 0.01, 29.09], [-9.35, 1.24, 28.24], [-9.35, 3.72, 28.24], [-13.8, 2.48, 27.33], [-12.02, 0.01, 27.33], [-0.42, 0.01, 26.43], [-11.13, 2.48, 26.43], [-8.45, 2.48, 25.54], [-10.23, 0.01, 25.53], [-12.94, 1.26, 24.64], [-12.94, 3.72, 24.64], [-10.3, 2.49, 23.79], [-8.41, -0.0, 23.81], [-11.19, 0.02, 22.94], [-0.4, 2.52, 22.81], [-12.01, 2.5, 21.82], [-13.81, 0.09, 21.86], [-9.35, 1.26, 21.33], [-9.33, 3.72, 21.38], [-13.89, 2.71, 20.03], [-11.8, 0.09, 20.21], [-10.48, 2.46, 19.33], [-7.74, -0.0, 33.37], [-1.06, 2.47, 32.68], [-3.28, 4.94, 32.49], [-5.79, 1.24, 31.65], [-5.8, 3.71, 31.65], [-3.11, 2.48, 31.06], [-1.35, 0.0, 30.93], [-4.0, 0.01, 29.96], [-7.58, 2.48, 29.99], [-4.85, 2.48, 29.11], [-6.69, 0.01, 29.09], [-2.22, 1.24, 28.24], [-2.22, 3.72, 28.24], [-6.67, 2.48, 27.33], [-4.88, 0.01, 27.33], [-7.56, 0.01, 26.43], [-3.99, 2.48, 26.43], [-1.32, 2.48, 25.54], [-3.1, 0.01, 25.53], [-5.73, 1.22, 24.64], [-5.73, 3.7, 24.64], [-3.09, 2.46, 23.67], [-1.3, 0.02, 23.71], [-3.96, 4.92, 22.81], [-7.5, 2.45, 22.92], [-4.94, 2.4, 21.81], [-6.67, 4.89, 21.96], [-2.15, 1.27, 20.99], [-2.09, 3.72, 20.9], [-6.93, 2.31, 20.06], [-4.76, 4.85, 20.29], [-4.05, 2.21, 19.25]], "largest_force_eV_per_A": 0.068}, "notes_on_the_results": {"warnings": ["The joined cell has rearranged, moving an atom of Ta in TaO₂ by 1.3 Å, and another search could end elsewhere.", "The crystals have begun to react or mix, and the values include that. These atoms have lost at least half of their shortest bonds to their own crystal, and are bonded to the other: 1 Ta of TaO₂ (from O to W)."]}, "run_times": ["structure search with the learned potential PET-MAD and D3 (139 atoms): 409 s on 16 vCPUs (AMD EPYC).", "r²SCAN+rVV10 relaxation of a slab in our DFT code, 5 runs (64 to 139 atoms): 90 to 1,079 s each on 16 vCPUs (AMD EPYC, Intel Xeon).", "r²SCAN+rVV10 single point of a slab in our DFT code, 5 runs (64 to 139 atoms): 59 to 324 s each on 16 vCPUs (AMD EPYC)."]}